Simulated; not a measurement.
{"series": "Al0.75Sc0.25N with 8 Ga on cation sites, in a cell of 48 formula units, as a film", "what_changes": "the strain", "about": "These values are gathered from the members' own records, and the series may have further members that aren't given here. A pair of members is compared in the methods that have both. The methods disagree on it if two put it in opposite orders, each by more than any stated margin, and it's otherwise too close to tell if one is within that margin. Signs are counted likewise. A percentage is null where the mean size is within the margin. Agreement between methods doesn't show that they're right.", "quantities": [{"quantity": "the wurtzite phase's gap, in eV", "methods_and_checks": ["DFT, from structures that the learned potential PET-MAD proposed. Each semilocal functional has its own relaxations, and any other method is a single point on those of r²SCAN+rVV10. A film is a bulk cell, strained from its own composition's stress-free wurtzite phase. The gap counts a defect's level. The nearest checks against measurements follow. The HSE06 gap, against AlScN, AlBN, AlYN and ZnMgO films: 12% off on 13 values (mark 10%); the changes are 39% off; 7 of 8 go the right way. This missed our marks."], "members": [{"member": "-3%", "r²SCAN+rVV10": 3.93, "r²SCAN": 3.96, "PBEsol": 3.5, "LDA": 3.48, "HSE06": 4.84}, {"member": "-2%", "r²SCAN+rVV10": 3.99, "r²SCAN": 4.01, "PBEsol": 3.55, "LDA": 3.54, "HSE06": 4.9}, {"member": "-1%", "r²SCAN+rVV10": 4.04, "r²SCAN": 4.06, "PBEsol": 3.59, "LDA": 3.58, "HSE06": 4.91}, {"member": "0%", "r²SCAN+rVV10": 3.93, "r²SCAN": 3.95, "PBEsol": 3.43, "LDA": 3.42, "HSE06": 4.79}, {"member": "1%", "r²SCAN+rVV10": 3.73, "r²SCAN": 3.76, "PBEsol": 3.25, "LDA": 3.22, "HSE06": 4.6}, {"member": "2%", "r²SCAN+rVV10": 3.53, "r²SCAN": 3.57, "PBEsol": 3.05, "LDA": 3.0, "HSE06": 4.4}, {"member": "3%", "r²SCAN+rVV10": 3.33, "r²SCAN": 3.38, "PBEsol": 2.85, "LDA": 2.8, "HSE06": 4.21}], "agreement": {"margin": 0.03, "all methods": {"on_each_member's_sign": {"agree": 7, "disagree": 0}, "on_each_pair's_order": {"agree": 19, "disagree": 0, "too_close_to_tell": 2}}, "r²SCAN against r²SCAN+rVV10": {"on_each_member's_sign": {"agree": 7, "disagree": 0}, "on_each_pair's_order": {"agree": 20, "disagree": 0, "too_close_to_tell": 1}, "mean_difference": 0.03, "mean_absolute_difference_as_percent_of_the_mean_size": 0.8, "mean_absolute_difference_in_changes_between_members_as_percent_of_their_mean_size": 4.3}, "PBEsol against r²SCAN+rVV10": {"on_each_member's_sign": {"agree": 7, "disagree": 0}, "on_each_pair's_order": {"agree": 20, "disagree": 0, "too_close_to_tell": 1}, "mean_difference": -0.466, "mean_absolute_difference_as_percent_of_the_mean_size": 12.3, "mean_absolute_difference_in_changes_between_members_as_percent_of_their_mean_size": 9.8}, "LDA against r²SCAN+rVV10": {"on_each_member's_sign": {"agree": 7, "disagree": 0}, "on_each_pair's_order": {"agree": 20, "disagree": 0, "too_close_to_tell": 1}, "mean_difference": -0.491, "mean_absolute_difference_as_percent_of_the_mean_size": 13.0, "mean_absolute_difference_in_changes_between_members_as_percent_of_their_mean_size": 13.8}, "HSE06 against r²SCAN+rVV10": {"on_each_member's_sign": {"agree": 7, "disagree": 0}, "on_each_pair's_order": {"agree": 19, "disagree": 0, "too_close_to_tell": 2}, "mean_difference": 0.881, "mean_absolute_difference_as_percent_of_the_mean_size": 23.3, "mean_absolute_difference_in_changes_between_members_as_percent_of_their_mean_size": 7.4}}}, {"quantity": "the barrier to uniform reversal by the layered hexagonal structure, in meV per formula unit", "methods_and_checks": ["DFT, from structures that the learned potential PET-MAD proposed. Each semilocal functional has its own relaxations, and any other method is a single point on those of r²SCAN+rVV10. A film is a bulk cell, strained from its own composition's stress-free wurtzite phase. A barrier is its top over the starting state, so it leaves out the larger climb from any lower structure on the way. Barriers have no measured values. The nearest checks against measurements follow, for r²SCAN+rVV10. The steepest slope of a uniform reversal's energy against its polarisation, in stress-free cells, against alloy films' coercive fields: 4.0 times as large on 9 values (mark 50%). This missed our marks. In clamped AlScN it's 6 times. Films switch by nuclei and moving walls. That slope's relative changes, against those of coercive fields: the changes are 39% off; 12 of 14 go the right way. This met our marks."], "members": [{"member": "-3%", "r²SCAN+rVV10": 572.1, "r²SCAN": 569.0, "PBEsol": 531.1, "LDA": 545.1, "HSE06": 566.9}, {"member": "-2%", "r²SCAN+rVV10": 484.7, "r²SCAN": 488.2, "PBEsol": 443.4, "LDA": 452.7, "HSE06": 482.1}, {"member": "-1%", "r²SCAN+rVV10": 404.2, "r²SCAN": 410.0, "PBEsol": 364.2, "LDA": 369.6, "HSE06": 403.3}, {"member": "0%", "r²SCAN+rVV10": 331.5, "r²SCAN": 339.0, "PBEsol": 293.1, "LDA": 295.2, "HSE06": 331.8}, {"member": "1%", "r²SCAN+rVV10": 265.8, "r²SCAN": 274.5, "PBEsol": 229.4, "LDA": 228.9, "HSE06": 267.1}, {"member": "2%", "r²SCAN+rVV10": 206.4, "r²SCAN": 215.9, "PBEsol": 172.3, "LDA": 169.7, "HSE06": 208.5}, {"member": "3%", "r²SCAN+rVV10": 152.5, "r²SCAN": 162.4, "PBEsol": 121.1, "LDA": 116.9, "HSE06": 155.2}], "agreement": {"margin": 2.0, "all methods": {"on_each_member's_sign": {"agree": 7, "disagree": 0}, "on_each_pair's_order": {"agree": 21, "disagree": 0}}, "r²SCAN against r²SCAN+rVV10": {"on_each_member's_sign": {"agree": 7, "disagree": 0}, "on_each_pair's_order": {"agree": 21, "disagree": 0}, "mean_difference": 5.97, "mean_absolute_difference_as_percent_of_the_mean_size": 2.0, "mean_absolute_difference_in_changes_between_members_as_percent_of_their_mean_size": 2.8}, "PBEsol against r²SCAN+rVV10": {"on_each_member's_sign": {"agree": 7, "disagree": 0}, "on_each_pair's_order": {"agree": 21, "disagree": 0}, "mean_difference": -37.5, "mean_absolute_difference_as_percent_of_the_mean_size": 10.9, "mean_absolute_difference_in_changes_between_members_as_percent_of_their_mean_size": 2.4}, "LDA against r²SCAN+rVV10": {"on_each_member's_sign": {"agree": 7, "disagree": 0}, "on_each_pair's_order": {"agree": 21, "disagree": 0}, "mean_difference": -34.2, "mean_absolute_difference_as_percent_of_the_mean_size": 9.9, "mean_absolute_difference_in_changes_between_members_as_percent_of_their_mean_size": 2.1}, "HSE06 against r²SCAN+rVV10": {"on_each_member's_sign": {"agree": 7, "disagree": 0}, "on_each_pair's_order": {"agree": 21, "disagree": 0}, "mean_difference": -0.329, "mean_absolute_difference_as_percent_of_the_mean_size": 0.6, "mean_absolute_difference_in_changes_between_members_as_percent_of_their_mean_size": 1.8}}}, {"quantity": "the barrier on the lowest free path found, in meV per formula unit", "methods_and_checks": ["DFT, from structures that the learned potential PET-MAD proposed. Each semilocal functional has its own relaxations, and any other method is a single point on those of r²SCAN+rVV10. A film is a bulk cell, strained from its own composition's stress-free wurtzite phase. A barrier is its top over the starting state, so it leaves out the larger climb from any lower structure on the way. On a free path the rows of atoms needn't reverse in step, so its barrier depends on the cell's size. The main method is r²SCAN+rVV10. The other methods have only the saddle that is highest in the main one. Barriers have no measured values. The nearest checks against measurements follow, for r²SCAN+rVV10. The steepest slope of a uniform reversal's energy against its polarisation, in stress-free cells, against alloy films' coercive fields: 4.0 times as large on 9 values (mark 50%). This missed our marks. In clamped AlScN it's 6 times. Films switch by nuclei and moving walls. That slope's relative changes, against those of coercive fields: the changes are 39% off; 12 of 14 go the right way. This met our marks."], "members": [{"member": "-3%", "r²SCAN+rVV10": 94.5, "r²SCAN": 90.6, "PBEsol": 89.6, "LDA": 93.8, "HSE06": 89.4}, {"member": "-2%", "r²SCAN+rVV10": 89.6, "r²SCAN": 85.3, "PBEsol": 84.9, "LDA": 89.4, "HSE06": 84.1}, {"member": "-1%", "r²SCAN+rVV10": 88.7, "r²SCAN": 84.3, "PBEsol": 84.1, "LDA": 88.6, "HSE06": 82.6}, {"member": "0%", "r²SCAN+rVV10": 81.0, "r²SCAN": 77.0, "PBEsol": 77.9, "LDA": 81.3, "HSE06": 75.8}, {"member": "1%", "r²SCAN+rVV10": 77.5, "r²SCAN": 74.9, "PBEsol": 73.9, "LDA": 76.5, "HSE06": 74.0}, {"member": "2%", "r²SCAN+rVV10": 64.2, "r²SCAN": 62.4, "PBEsol": 60.5, "LDA": 62.5, "HSE06": 61.7}, {"member": "3%", "r²SCAN+rVV10": 59.8, "r²SCAN": 59.0, "PBEsol": 54.7, "LDA": 55.6, "HSE06": 58.1}], "agreement": {"margin": 2.0, "all methods": {"on_each_member's_sign": {"agree": 7, "disagree": 0}, "on_each_pair's_order": {"agree": 19, "disagree": 0, "too_close_to_tell": 2}}, "r²SCAN against r²SCAN+rVV10": {"on_each_member's_sign": {"agree": 7, "disagree": 0}, "on_each_pair's_order": {"agree": 20, "disagree": 0, "too_close_to_tell": 1}, "mean_difference": -3.11, "mean_absolute_difference_as_percent_of_the_mean_size": 3.9, "mean_absolute_difference_in_changes_between_members_as_percent_of_their_mean_size": 10.4}, "PBEsol against r²SCAN+rVV10": {"on_each_member's_sign": {"agree": 7, "disagree": 0}, "on_each_pair's_order": {"agree": 20, "disagree": 0, "too_close_to_tell": 1}, "mean_difference": -4.24, "mean_absolute_difference_as_percent_of_the_mean_size": 5.3, "mean_absolute_difference_in_changes_between_members_as_percent_of_their_mean_size": 5.8}, "LDA against r²SCAN+rVV10": {"on_each_member's_sign": {"agree": 7, "disagree": 0}, "on_each_pair's_order": {"agree": 20, "disagree": 0, "too_close_to_tell": 1}, "mean_difference": -1.09, "mean_absolute_difference_as_percent_of_the_mean_size": 1.5, "mean_absolute_difference_in_changes_between_members_as_percent_of_their_mean_size": 10.5}, "HSE06 against r²SCAN+rVV10": {"on_each_member's_sign": {"agree": 7, "disagree": 0}, "on_each_pair's_order": {"agree": 19, "disagree": 0, "too_close_to_tell": 2}, "mean_difference": -4.23, "mean_absolute_difference_as_percent_of_the_mean_size": 5.3, "mean_absolute_difference_in_changes_between_members_as_percent_of_their_mean_size": 12.6}}}, {"quantity": "the polarisation that reverses by the layered hexagonal structure, in μC/cm²", "methods_and_checks": ["DFT, from structures that the learned potential PET-MAD proposed. Each semilocal functional has its own relaxations, and any other method is a single point on those of r²SCAN+rVV10. A film is a bulk cell, strained from its own composition's stress-free wurtzite phase. The nearest checks against measurements follow, for r²SCAN+rVV10. The polarisation, against the remanent one of AlScN, AlBN, AlYN, AlGdN, GaScN and ZnMgO films: 7% off on 15 values (mark 10%); the changes are 37% off; 6 of 6 go the right way. This met our marks."], "members": [{"member": "-3%", "r²SCAN+rVV10": 135.6, "r²SCAN": 135.2, "PBEsol": 135.2, "LDA": 137.4}, {"member": "-2%", "r²SCAN+rVV10": 130.2, "r²SCAN": 130.0, "PBEsol": 129.7, "LDA": 131.7}, {"member": "-1%", "r²SCAN+rVV10": 124.7, "r²SCAN": 124.7, "PBEsol": 124.2, "LDA": 125.9}, {"member": "0%", "r²SCAN+rVV10": 119.2, "r²SCAN": 119.3, "PBEsol": 118.4, "LDA": 119.8}, {"member": "1%", "r²SCAN+rVV10": 113.3, "r²SCAN": 113.7, "PBEsol": 112.3, "LDA": 113.4}, {"member": "2%", "r²SCAN+rVV10": 107.3, "r²SCAN": 107.9, "PBEsol": 105.9, "LDA": 106.6}, {"member": "3%", "r²SCAN+rVV10": 100.9, "r²SCAN": 101.8, "PBEsol": 98.9, "LDA": 99.2}], "agreement": {"margin": 0.3, "all methods": {"on_each_member's_sign": {"agree": 7, "disagree": 0}, "on_each_pair's_order": {"agree": 21, "disagree": 0}}, "r²SCAN against r²SCAN+rVV10": {"on_each_member's_sign": {"agree": 7, "disagree": 0}, "on_each_pair's_order": {"agree": 21, "disagree": 0}, "mean_difference": 0.2, "mean_absolute_difference_as_percent_of_the_mean_size": 0.3, "mean_absolute_difference_in_changes_between_members_as_percent_of_their_mean_size": 3.7}, "PBEsol against r²SCAN+rVV10": {"on_each_member's_sign": {"agree": 7, "disagree": 0}, "on_each_pair's_order": {"agree": 21, "disagree": 0}, "mean_difference": -0.943, "mean_absolute_difference_as_percent_of_the_mean_size": 0.8, "mean_absolute_difference_in_changes_between_members_as_percent_of_their_mean_size": 4.4}, "LDA against r²SCAN+rVV10": {"on_each_member's_sign": {"agree": 7, "disagree": 0}, "on_each_pair's_order": {"agree": 21, "disagree": 0}, "mean_difference": 0.4, "mean_absolute_difference_as_percent_of_the_mean_size": 0.9, "mean_absolute_difference_in_changes_between_members_as_percent_of_their_mean_size": 9.9}}}]}